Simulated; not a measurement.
{"formula": "CsRb2MoF6", "space_group": "P2_1/c", "property": "effective masses", "method": {"name": "r²SCAN+U without spin–orbit coupling or phonons, as the bare bands' conductivity masses, averaged over each edge's carriers at 300 K", "program": "The DFT code and BoltzTraP2 26.3.1"}, "notes": ["A carrier's mass is the harmonic mean over directions.", "The distance to the next band is the least at one k-point, among the states within 0.1 eV of the edge.", "A density-of-states mass is that of one band with both spins which would hold as many carriers.", "The moments are held in their order, which a real crystal may have lost at 300 K. Another order, even of nearly the same energy, can halve or double a heavy mass.", "Values are capped at 50 mₑ. A heavier mass is only rough, and the interpolation's noise can make it far too light.", "These masses can depend strongly on the U, and with the same U two codes differed by a quarter in one of our tests. Real carriers in such a crystal may hop as small polarons, which are left out.", "Coordinates of k are in the reciprocal axes of the conventional cell.", "The remaining notes are on the crystal's structure and ground state.", "The gap in r²SCAN+U may be too narrow, but a U on Mo or W can also open a gap in a crystal that is really a metal.", "r²SCAN+U can choose the wrong magnetic order, or give one to a crystal that really has none."], "caution": "Some of these results are doubtful; see the notes after them.", "values": {"electron_mass_mₑ": 0.52, "electron_masses_by_direction_mₑ": {"at 2° from the normal to the bc plane": 0.5, "at 2° from c": 0.51, "along b": 0.55}, "electron_density_of_states_mass_mₑ": 0.32, "effective_density_of_conduction_states_at_300_K_per_cm3": 4.6e+18, "conduction_bottom_at": "Γ", "distance_to_the_next_conduction_band_of_its_spin_eV": 1.07, "distance_to_the_conduction_bottom_of_the_other_spin_eV": 0.15, "hole_mass_mₑ": "over 50", "hole_masses_by_direction_mₑ": {"at 6° from the normal to the ab plane": "over 50", "along b": "over 50", "at 6° from a": "over 50"}, "hole_density_of_states_mass_mₑ": 23, "effective_density_of_valence_states_at_300_K_per_cm3": 2.7e+21, "valence_top_at": "zone-boundary point k = (0.5, 0, 0)", "distance_to_the_next_valence_band_of_its_spin_eV": 0.0, "distance_to_the_valence_top_of_the_other_spin_eV": "over 3"}, "structure": {"cell": {"a": 6.509, "b": 6.944, "c": 11.154, "beta": 124.31}, "sites": [["Cs", "2a", 0, 0, 0], ["Rb", "4e", 0.2234, 0.0479, 0.7398], ["Mo", "2d", 0.5, 0, 0.5], ["F", "4e", 0.2014, 0.1598, 0.4635], ["F", "4e", 0.2647, 0.7379, 0.9134], ["F", "4e", 0.4137, 0.0794, 0.2974]], "relaxed_in": "r²SCAN+U (U = 2.7 eV on Mo)", "starting_structure": "a calculated one from the Alexandria database"}, "ground_state": {"method": "r²SCAN+U", "program": "dft", "energy_above_hull_meV_per_atom": 25, "magnetic_order": "ferromagnetic", "kind_of_order_is_decided_in_this_method": false}, "notes_on_the_results": {"notes": ["Holes, whose edge lies at the zone-boundary point k = (0.5, 0, 0): 58 mₑ at 6° from the normal to the ab plane, 100 along b and 140 at 6° from a, with a harmonic mean of 89. Their density-of-states mass, that of one band with both spins which would hold as many carriers as all their valleys do, is 22.8 mₑ. At the edge's own wavevector, the next band of its spin lies 0.01 eV lower. Among the states within 0.1 eV of the edge, that vertical distance falls to zero. The other spin's edge lies about 3.07 eV lower.", "The remaining notes are on the crystal's structure and ground state.", "The magnetic order is undecided, since the lowest states are too close to rank with confidence.", "The gap depends on the order: in r²SCAN+U and on the same k-points, another state, with opposed spins and no net moment, has a gap that is 0.08 eV wider."], "on_the_method": {"known_error": "We have no test on magnets or on bands as narrow as its holes', whose masses depend strongly on the functional and the U, and whose real carriers often hop as small polarons."}}, "run_times": {"this_property": ["r²SCAN+U single point with band energies, 5 runs (20 atoms, 100 k-points, spin-polarised): from 41 s (bands at 44 k-points) to 1.8 min (bands at 320 k-points) on 16 vCPUs, summing to 5.4 min.", "BoltzTraP2, band interpolation and Boltzmann transport (20 atoms, 8 bands, 227 irreducible k-points): 4 s on 4 vCPUs (AMD EPYC).", "Together these used 86 vCPU-minutes."]}}